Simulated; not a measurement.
{"formula": "K2PaV2O7", "space_group": "C2/m", "property": "relaxed structure and formation energy", "method": {"name": "r²SCAN+U (U = 1 eV on V)", "program": "dft", "known_error": "On oxides and halides with a U in our tests, it missed measured formation enthalpies by 0.03 eV per atom and volumes by 1% on average."}, "notes": ["A learned potential took the relaxation's first steps, and DFT finished it. No distortion of lower symmetry was looked for, except any that an order of spins or orbitals brings, so the crystal may be unstable against one.", "The values with spin–orbit coupling rest on a further run, with no atom moved and the spins started along c. All the others leave it out. With Pa to Cm we haven't tested the coupling's effect on the formation energy against measurement, and it can differ much between functionals and between programs.", "The hull is built from a list of measured and predicted phases of these elements, in the same method. Most of those were relaxed by a learned potential and then loosely by DFT, which in a few left the potential's cell as it was.", "The energies of the metals with a U, and of O₂, F₂ and Cl₂, each have a shift that is fitted to measured formation enthalpies.", "A label such as O1 counts that element's sites, in the structure's order.", "The formation energy is relative to bcc K, tetragonal Pa, V's fitted energy and O₂'s fitted energy.", "Our list of phases has no other structure of this formula, so none was compared.", "Few compounds of Pa have been made, so a missing competing phase is likelier than usual.", "Protactinium has no stable isotope, so this crystal is radioactive.", "In our tests on six oxides and oxyhalides of Ti or V with one d electron, the gap in r²SCAN with a U was 0.1 to 0.7 eV too narrow in three, but about 0.8 too wide in the three whose measured gaps are only 0.1 to 0.2 eV.", "r²SCAN+U can choose the wrong magnetic order, or give one to a crystal that really has none.", "A U can give moments to a compound with one d electron that really has none, as it does the metal SrVO₃, and VO₂, whose ions really pair.", "With a U, an order of the d orbitals can distort a crystal far more than it really does."], "caution": "Some of these results are doubtful; see the notes after them.", "structure": {"cell": {"a": 10.205, "b": 6.085, "c": 6.901, "beta": 107.22}, "sites": [["K", "4i", 0.2884, 0, 0.7265], ["Pa", "2a", 0, 0, 0], ["V", "4i", 0.3704, 0, 0.2587], ["O", "2d", 0, 0.5, 0.5], ["O", "4i", 0.1955, 0, 0.2669], ["O", "8j", 0.0941, 0.2513, 0.8687]], "relaxed_in": "r²SCAN+U (U = 1 eV on V)", "before_relaxation": {"source": "a calculated one from the Alexandria database", "space_group": "R-3m", "cell": {"a": 6.102, "c": 22.72}, "sites": [["K", "6c", 0, 0, 0.2683], ["Pa", "3a", 0, 0, 0], ["V", "6c", 0, 0, 0.4194], ["O", "3b", 0, 0, 0.5], ["O", "18h", 0.1623, 0.8377, 0.6125]]}}, "values": {"formation_energy_eV_per_atom": -2.756, "energy_above_hull_meV_per_atom": 118, "band_gap_eV": 0.26, "gap_is_direct": false, "least_direct_gap_eV": 0.42, "density_g_per_cm3": 4.24, "volume_Å3_per_atom": 17.06, "magnetic_order": "ferromagnetic", "kind_of_order_is_decided_in_this_method": false, "net_moment_μB_per_formula_unit": 3.0, "formation_energy_with_spin_orbit_eV_per_atom": -2.765, "band_gap_with_spin_orbit_eV": 0.26, "dimensions_of_bonding": 3, "is_polar": false, "nearest_neighbours_Å": {"V–O": 1.79, "Pa–O": 2.14, "K–O": 2.9}, "neighbours": {"K": "10 O at 2.90 to 3.34 Å", "Pa": "6 O (4 at 2.14 and 2 at 2.28 Å) [PaO₆ octahedron, angles 87 to 93°]", "V": "4 O (1 at 1.79, 1 at 1.80 and 2 at 1.84 Å) [VO₄ tetrahedron, angles 104 to 116°]", "O1": "2 V at 1.79 Å (180° apart) and 2 K at 3.02 Å", "O2": "1 V at 1.80 Å, 1 Pa at 2.28 Å and 3 K (1 at 3.03 and 2 at 3.05 Å)", "O3": "1 V at 1.84 Å, 1 Pa at 2.14 Å and 3 K (1 at 2.90, 1 at 3.09 and 1 at 3.34 Å)"}, "shortest_distances_of_other_pairs_Å": {"K–V": 3.45, "V–V": 3.59, "Pa–V": 3.67, "K–Pa": 3.88}, "lowest_mixture_of_other_formulas": [{"formula": "KPaO3", "space_group": "Pm-3m", "share_of_atoms": 0.417, "formation_energy_eV_per_atom": -3.456, "structure_is_from": "the Materials Project"}, {"formula": "V2O3", "space_group": "C2/c", "share_of_atoms": 0.312, "formation_energy_eV_per_atom": -2.517, "structure_is_from": "the Materials Project"}, {"formula": "K4V2O7", "space_group": "C2/m", "share_of_atoms": 0.271, "formation_energy_eV_per_atom": -2.389, "structure_is_from": "the Materials Project"}], "energy_above_that_mixture_meV_per_atom": 118}, "notes_on_the_results": {"notes": ["The crystal's relaxation moved far from the starting structure.", "The crystal's relaxation began in space group R-3m with 12 atoms in the primitive cell, and didn't keep that symmetry.", "Through its 6 O, Pa shares corners with 6 V. Through its 4 O, V shares corners with 3 Pa and 1 V (V–O–V 180°). That count leaves out K.", "The magnetic order is undecided, since the lowest states are too close to rank with confidence.", "Occupations of the d shells' natural orbitals, out of 1 for each spin, with U = 1 eV on V: V, majority 0.95, 0.64, 0.30, 0.25, 0.24 and minority 0.24, 0.22 × 2, 0.14, 0.13.", "The electrons with a U may settle in several states, and this is the lowest that a search found in this cell. The orbitals with a U have less symmetry than the starting structure, and the atoms were free to follow.", "The band gap is indirect, from a point near k = (0, 0.48, 0) to the zone-boundary point k = (0, 0, 0.5). Both edges of the gap belong to the majority spin. The least direct gap within one spin lies at a point near k = (0, 0.46, 0). Here k is in the reciprocal axes of the conventional cell.", "Spin–orbit coupling changes the gap by at most a third, and on average narrows the direct gaps by under a third of the least one, so the bands are taken not to be inverted by it."]}, "run_times": {"relaxation_and_ground_state": ["The learned potential PET-OMat, first guess at the structure, which DFT may not use (12 atoms): 10 s on 4 vCPUs (Intel Xeon).", "r²SCAN+U single point, 15 runs (12 atoms): from 8 s (24 k-points, spin-polarised, light settings) to 76 s (196 k-points, spin-polarised, light settings) on 4 vCPUs, summing to 7.8 min.", "r²SCAN+U single point, 21 runs (spin-polarised): from 13 s (24 atoms, 60 k-points, light settings) to 2.0 min (48 atoms, 40 k-points, light settings) on 16 vCPUs, summing to 11 min.", "r²SCAN+U search for the lowest filling of the orbitals, 3 runs (12 atoms, spin-polarised, light settings): from 6 s (18 k-points) to 59 s (16 k-points) on 4 vCPUs, summing to 72 s.", "r²SCAN+U relaxation, 5 runs (12 atoms, spin-polarised): from 22 s (100 k-points, 2 steps) to 9.2 min (196 k-points, 20 steps) on 16 vCPUs (Intel Xeon), summing to 16 min.", "r²SCAN+U single point with band energies, 3 runs (12 atoms, spin-polarised): from 13 s (72 k-points, bands at 19 k-points) to 48 s (192 k-points, bands at 198 k-points) on 16 vCPUs (Intel Xeon), summing to 85 s.", "r²SCAN+U+SOC single point with band energies, 2 runs (12 atoms, 72 k-points): 77 s (bands at 19 k-points) and 6.7 min (with a search for the band edges over many further k-points) on 16 vCPUs (Intel Xeon).", "Together these used 10 vCPU-hours."]}}